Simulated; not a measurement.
{"formula": "InGaAs2", "space_group": "I-42d", "property": "phonon spectrum", "method": {"name": "harmonic phonons by finite displacements in r²SCAN+rVV10", "program": "The DFT code for the forces and phonopy 4.13 for the interpolation, with our own scripts for the force constants and sums", "known_error": "In our tests of r²SCAN on insulators without moments, the highest optical frequency at Γ, without any longitudinal shift, was typically 1.3% from the measured one (91 crystals) and the entropy at 298 K 1.2% (62), with nine in ten within about 6 and 4%, but one soft polar mode was 30% too low."}, "notes": ["The force constants are from frozen waves at 4 distinct wavevectors, on a superlattice that is at least 11 Å across.", "The LO–TO splitting is from Born charges and ε∞ found by perturbation theory with r²SCAN.", "The optical frequencies at Γ are without the shift of the longitudinal modes.", "The sums over the modes are given whether or not the crystal survives to each temperature, and leave out anharmonicity and thermal expansion.", "An instability between the calculated wavevectors could be missed, as could a weak one to a uniform strain.", "The Debye temperature is that of a Debye spectrum with the same mean frequency, and can lie far from the usual one, which rests on the sound waves.", "The dispersion's lines are in the reciprocal axes of the conventional cell, and run from Γ up to the wave that doubles the primitive cell. A point with * is interpolated, which is least sure for the lowest branches, and can make a real mode imaginary. At ζ = 0 the longitudinal modes have their shift for that direction.", "Wavevectors q are in the reciprocal axes of the conventional cell."], "caution": "The crystal's structure or ground state is in some doubt; see the notes after the results.", "values": {"has_imaginary_modes": false, "highest_frequency_cm-1": 275, "optical_frequencies_at_gamma_cm-1": [61, 61, 79, 80, 97, 97, 175, 175, 190, 191, 202, 211, 219, 219, 223, 239, 239, 251, 251, 251, 262], "highest_longitudinal_frequency_at_gamma_cm-1": 275, "frequencies_at_zone_boundary_cm-1": {"q = (1/2, 1/2, 0)": [49, 49, 51, 51, 62, 62, 88, 88, 143, 143, 181, 181, 209, 209, 218, 218, 222, 222, 243, 243, 244, 244, 260, 260], "q = (0, 0, 1)": [53, 53, 58, 58, 63, 63, 72, 72, 119, 119, 198, 198, 210, 210, 217, 217, 223, 223, 241, 241, 248, 248, 263, 263], "q = (1/2, 0, 1/2)": [56, 61, 66, 71, 71, 79, 93, 93, 119, 129, 164, 165, 198, 202, 215, 221, 224, 225, 244, 246, 250, 254, 258, 258]}, "dispersion_cm-1": {"(ζ, 0, 0)": {"ζ = 0": [0, 0, 0, 61, 61, 79, 80, 97, 97, 175, 175, 190, 191, 202, 211, 219, 221, 223, 239, 242, 251, 251, 262, 268], "ζ = 1/4*": [33, 40, 56, 64, 70, 76, 78, 95, 97, 163, 164, 190, 195, 202, 205, 218, 221, 225, 243, 244, 250, 252, 261, 265], "ζ = 1/2*": [53, 63, 64, 65, 76, 84, 89, 93, 113, 143, 147, 178, 189, 210, 213, 222, 223, 225, 243, 246, 250, 255, 258, 258], "ζ = 3/4*": [57, 61, 62, 64, 70, 74, 75, 79, 124, 125, 167, 189, 197, 214, 220, 223, 224, 225, 242, 246, 249, 252, 257, 257], "ζ = 1": [53, 53, 58, 58, 63, 63, 72, 72, 119, 119, 198, 198, 210, 210, 217, 217, 223, 223, 241, 241, 248, 248, 263, 263]}, "(ζ, ζ, 0)": {"ζ = 0": [0, 0, 0, 61, 61, 79, 80, 97, 97, 175, 175, 190, 191, 202, 211, 219, 221, 223, 239, 242, 251, 251, 262, 268], "ζ = 1/8*": [21, 27, 44, 62, 68, 77, 77, 96, 96, 169, 170, 195, 197, 197, 206, 219, 221, 225, 242, 243, 250, 252, 260, 266], "ζ = 1/4*": [39, 53, 59, 64, 72, 79, 80, 90, 94, 164, 169, 184, 195, 205, 208, 218, 221, 225, 241, 245, 249, 255, 258, 261], "ζ = 3/8*": [51, 52, 56, 61, 63, 69, 78, 93, 117, 161, 177, 178, 199, 212, 216, 218, 221, 221, 241, 244, 245, 252, 259, 259], "ζ = 1/2": [49, 49, 51, 51, 62, 62, 88, 88, 143, 143, 181, 181, 209, 209, 218, 218, 222, 222, 243, 243, 244, 244, 260, 260]}, "(0, 0, ζ)": {"ζ = 0": [0, 0, 0, 61, 61, 79, 80, 97, 97, 175, 175, 190, 191, 202, 211, 219, 219, 233, 239, 239, 251, 251, 251, 275], "ζ = 1/4*": [17, 17, 30, 62, 62, 76, 79, 93, 93, 179, 179, 188, 193, 193, 219, 219, 221, 232, 239, 239, 250, 251, 251, 274], "ζ = 1/2*": [32, 32, 58, 63, 63, 70, 77, 83, 83, 168, 188, 188, 198, 198, 218, 218, 228, 229, 240, 240, 250, 250, 252, 272], "ζ = 3/4*": [46, 46, 60, 60, 64, 65, 75, 75, 93, 145, 195, 195, 206, 206, 217, 217, 225, 227, 240, 240, 249, 249, 257, 268], "ζ = 1": [53, 53, 58, 58, 63, 63, 72, 72, 119, 119, 198, 198, 210, 210, 217, 217, 223, 223, 241, 241, 248, 248, 263, 263]}}, "density_of_states": {"bin_width_cm-1": 20, "percent_of_modes": [0, 1, 9, 17, 8, 1, 2, 4, 7, 4, 13, 10, 24, 1]}, "mean_frequency_cm-1": 164, "mean_frequency_by_element_cm-1": {"In": 124, "Ga": 172, "As": 181}, "debye_temperature_of_the_mean_frequency_K": 315, "widest_gap_cm-1": 6, "branch_groups": [{"branches": 18, "range_cm-1": [0, 233], "kinetic_energy_percent": {"As": 48, "In": 32, "Ga": 19}}, {"branches": 6, "range_cm-1": [239, 275], "kinetic_energy_percent": {"As": 55, "Ga": 42}}], "zero_point_energy_meV_per_atom": 30.5, "vibrational_free_energy_meV_per_atom": {"50 K": 30, "100 K": 25, "200 K": 4, "298 K": -27, "600 K": -167, "1000 K": -411}, "vibrational_entropy_J_per_K_mol_atoms": {"50 K": 4.8, "100 K": 12.9, "200 K": 26.2, "298 K": 35.3, "600 K": 52.1, "1000 K": 64.8}, "isochoric_heat_capacity_J_per_K_mol_atoms": {"50 K": 8.0, "100 K": 15.8, "200 K": 21.8, "298 K": 23.4, "600 K": 24.6, "1000 K": 24.8}, "isochoric_specific_heat_at_298_K_J_per_g_K": 0.28, "mean_on_site_force_constant_N_per_m": {"In": 137, "Ga": 146, "As": 167}, "rms_displacement_along_one_axis_at_298_K_Å": {"In": 0.105, "Ga": 0.099, "As": 0.094}, "rms_displacement_along_one_axis_at_0_K_Å": {"In": 0.041, "Ga": 0.044, "As": 0.041}, "rms_displacement_by_axis_at_298_K_Å": {"In": {"c": 0.107, "perpendicular to c": 0.104}, "Ga": {"c": 0.097, "perpendicular to c": 0.099}, "As": {"c": 0.093, "perpendicular to c": 0.094}}}, "measured": ["Measured on Ga0.5In0.5As (alloy, F-43m): zone-centre LO phonon 28.9 meV (film, 300 K, InAs-like mode, infrared reflection).", "Measured on Ga0.5In0.5As (alloy, F-43m): zone-centre LO phonon 33.8 meV (film, 300 K, GaAs-like mode, infrared reflection)."], "structure": {"cell": {"a": 5.875, "c": 11.654}, "sites": [["In", "4a", 0, 0, 0], ["Ga", "4b", 0, 0, 0.5], ["As", "8d", 0.2757, 0.25, 0.125]], "relaxed_in": "r²SCAN+rVV10", "starting_structure": "a calculated one from the Alexandria database"}, "ground_state": {"method": "r²SCAN+rVV10", "program": "dft", "energy_above_hull_meV_per_atom": 8, "magnetic_order": "none"}, "notes_on_the_results": {"notes": ["The zone's boundary is listed only where a wave doubles the cell. The softest mode there has 53% of its kinetic energy on In and 37% on As. In moves furthest.", "The remaining notes are on the crystal's structure and ground state.", "Only estimates put some other structures of this formula higher, so one may still be lower. They rest partly on a stored DFT result in the DFT code's r²SCAN, shifted by a fit to the scale of the DFT code's r²SCAN+rVV10, and partly on a structure that a learned potential relaxed, and DFT didn't.", "At its size, the gap in r²SCAN+rVV10 is typically 20 to 40% too narrow, by our tests, and can be under half the real one."]}, "run_times": {"this_property": ["r²SCAN+rVV10 single point (8 atoms, 256 k-points): 18 s on 4 vCPUs (AMD EPYC).", "r²SCAN+rVV10 single point, 31 runs: from 13 s (8 atoms, 256 k-points) to 3.1 min (16 atoms, 128 k-points) on 16 vCPUs, summing to 19 min.", "r²SCAN DFPT permittivity and Born charges with their ground state (8 atoms, 200 k-points, further k-points of its own for the field's response): 64 s on 16 vCPUs (AMD EPYC).", "phonopy, phonon spectrum and thermal properties from given force constants (8 atoms): 3 s on 4 vCPUs (AMD EPYC).", "phonopy, phonon density of states from given force constants (8 atoms): 2 s on 4 vCPUs (Intel Xeon).", "phonopy, phonon dispersion from given force constants (8 atoms): 2 s on 4 vCPUs (Intel Xeon).", "Together these used 5.3 vCPU-hours."]}}